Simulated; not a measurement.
{"formula": "C7H9FO2", "space_group": "C2/c", "property": "spin–orbit splittings at the band edges", "method": {"name": "r²SCAN with spin–orbit coupling", "program": "dft", "known_error": "In our tests on 11 semiconductors with no atom heavier than tellurium, r²SCAN's split-off energies were typically 5% under the measured ones (in Carrier and Wei, arXiv:cond-mat/0403409), while its gaps are usually too narrow, and its spin splittings have had only one test against measurement (Sakano et al., arXiv:1205.3005)."}, "notes": ["The bands, and so the gap, were made self-consistent with spin–orbit coupling, with no atom moved.", "The crystal has an inversion, which with time reversal keeps every level twofold, so no band's spins are split.", "Coordinates of k are in the reciprocal axes of the conventional cell.", "The remaining notes are on the crystal's structure and ground state.", "In a crystal of molecules, the gap in r²SCAN+rVV10 was typically 35 to 45% narrower than by G₀W₀ in our tests."], "structure": {"cell": {"a": 8.381, "b": 7.9, "c": 20.046, "beta": 90.77}, "sites": [["C", "8f", 0.0731, 0.1755, 0.3436], ["C", "8f", 0.0754, 0.2217, 0.5286], ["C", "8f", 0.0856, 0.1368, 0.135], ["C", "8f", 0.1595, 0.0627, 0.3093], ["C", "8f", 0.1588, 0.3069, 0.9173], ["C", "8f", 0.1806, 0.2442, 0.1016], ["C", "8f", 0.1776, 0.409, 0.7153], ["H", "8f", 0.0753, 0.3318, 0.4957], ["H", "8f", 0.1098, 0.0609, 0.7973], ["H", "8f", 0.1212, 0.2996, 0.3556], ["H", "8f", 0.0932, 0.4992, 0.693], ["H", "8f", 0.1156, 0.1095, 0.5023], ["H", "8f", 0.1318, 0.0117, 0.1469], ["H", "8f", 0.1507, 0.2463, 0.5722], ["H", "8f", 0.1407, 0.3699, 0.0873], ["H", "8f", 0.1732, 0.4216, 0.7698], ["O", "8f", 0.0845, 0.1835, 0.9509], ["O", "8f", 0.0958, 0.443, 0.9047], ["F", "8f", 0.1226, 0.2465, 0.6992]], "relaxed_in": "r²SCAN+rVV10", "starting_structure": "a measured one from the Crystallography Open Database"}, "values": {"r²SCAN_gap_without_the_coupling_eV": 2.81, "r²SCAN_gap_with_the_coupling_eV": 2.81, "valence_top_at": "zone-boundary point k = (0.5, 0.5, −0.5)", "conduction_bottom_at": "zone-boundary point k = (0.5, 0.5, −0.5)", "valence_spin_splitting_meV": 0, "valence_spin_splitting_coefficient_α_eV_Å": 0, "conduction_spin_splitting_meV": 0, "conduction_spin_splitting_coefficient_α_eV_Å": 0}, "ground_state": {"method": "r²SCAN+rVV10", "program": "dft", "energy_above_hull_meV_per_atom": 242, "magnetic_order": "none"}, "notes_on_the_results": {"notes": ["Without the coupling, neither edge is a threefold level that lies clear of the other bands, so no split-off energy is given.", "The remaining notes are on the crystal's structure and ground state.", "Its volume ends 8% smaller than in the measured structure from which it began. The calculation leaves out thermal and zero-point expansion."]}, "run_times": {"this_property": ["r²SCAN single point, 2 runs (76 atoms): 12 s (16 k-points) and 26 s (64 k-points) on 16 vCPUs (Intel Xeon).", "r²SCAN single point with band energies, 2 runs (76 atoms, 16 k-points): 10 s (bands at 48 k-points) and 23 s (bands at 18 k-points) on 16 vCPUs.", "r²SCAN+SOC single point with band energies (76 atoms, 16 k-points, with a search for the band edges over many further k-points): 51 s on 16 vCPUs (Intel Xeon).", "Together these used 33 vCPU-minutes."]}}